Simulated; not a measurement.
{"formula": "PdGe", "space_group": "Pnma", "property": "relaxed structure and ground state", "method": {"name": "LDA", "program": "dft", "in_general": "The crystal is relaxed with density functional theory in a plane-wave PAW code, using LDA, the local density approximation, with spin. DFT starts from a learned potential's guess (PET-MAD or PET-OMat) where that lies near the starting structure, and from the starting structure too where the guess goes far. A few collinear magnetic orders are tried wherever a moment survives, and the relaxation keeps the starting symmetry unless such an order lowers it. All this is at 0 K, for perfectly ordered crystals, without zero-point energy, spin–orbit coupling, a Hubbard U or long-range dispersion forces.", "caveats": ["Its PAW files were made for PBE, and in tests two programs' LDA formation energies typically differed by 0.01 eV per atom, and by 0.02 in oxides."]}, "structure": {"cell": {"a": 5.684, "b": 3.534, "c": 6.146}, "sites": [["Pd", "4c", 0.0053, 0.25, 0.1893], ["Ge", "4c", 0.185, 0.25, 0.5806]], "relaxed_in": "LDA", "starting_structure": "a measured one from the Crystallography Open Database", "before_relaxation": {"space_group": "Pnma", "cell": {"a": 5.782, "b": 3.481, "c": 6.259}, "sites": [["Pd", "4c", 0.005, 0.25, 0.188], ["Ge", "4c", 0.19, 0.25, 0.575]]}}, "values": {"volume_Å3_per_atom": 15.43, "density_g_per_cm3": 9.63, "formation_energy_eV_per_atom": -0.518, "band_gap_eV": 0.0, "magnetic_order": "none"}, "measured": ["Measured at an unlisted temperature: a = 5.782 Å, b = 3.481 Å and c = 6.259 Å (Zeitschrift für Metallkunde 41, 358, 1950; COD 1541126). The relaxed volume is 2.0% smaller. In the measured cell, the relaxed fractional coordinates put every atom within 0.05 Å of its measured place."], "notes_on_the_results": {"notes": ["Relaxed PdGe: space group Pnma, 8 atoms in the primitive cell, 15.43 Å³ per atom, 9.63 g/cm³", "Neighbours: Pd has 6 Ge at 2.46 to 2.61 Å and 4 Pd (2 at 2.92 and 2 at 2.94 Å). Ge has 6 Pd at 2.46 to 2.61 Å and 2 Ge at 2.92 Å.", "Formation energy: −0.518 eV per atom, from fcc Pd (space group Fm-3m) and Ge (space group Fd-3m).", "Magnetism: no moments. No lower state came from starting with parallel spins.", "Band gap (LDA): none, so it is a metal. Its electrons could fill whole bands, but these overlap the next by at least 1.93 eV. The density of states at the Fermi level, averaged over about 0.1 eV, is 0.25 per eV per atom."]}, "run_times": {"this_calculation": ["LDA single point, 5 runs (8 atoms): from 6 s (72 k-points, spin-polarised) to 15 s (672 k-points) on 4 vCPUs (AMD EPYC), summing to 43 s.", "LDA relaxation (8 atoms, 320 k-points, 6 steps): 17 s on 4 vCPUs (AMD EPYC).", "LDA relaxation (8 atoms, 672 k-points, 5 steps): 7 s on 16 vCPUs (AMD EPYC).", "LDA single point with band energies (8 atoms, 360 k-points, bands at 307 k-points): 16 s on 4 vCPUs (AMD EPYC).", "Together these used 6.9 vCPU-minutes."]}}